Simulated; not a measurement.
{"series": "Si–Si + HF → Si–F + H–Si, at the vacancy that O153 leaves in a stack of SiO₂ on Si(001) (model 3), and in stacks of the same bonding, by the channel's share of Ge", "what_changes": "the channel's share of Ge", "about": "These values are gathered from the members' own records, and the series may have further members that aren't given here. A pair of members is compared in the methods that have both. The methods disagree on it if two put it in opposite orders, each by more than any stated margin, and it's otherwise too close to tell if one is within that margin. Signs are counted likewise. A percentage is null where the mean size is within the margin. Agreement between methods doesn't show that they're right.", "quantities": [{"quantity": "the barrier from the start, in eV", "methods_and_checks": [{"for": ["25%: a vacancy of O, with Si₀.₇₅Ge₀.₂₅"], "about": "Plane-wave PAW DFT, with waves that fade out about a cutoff of 510 eV and end at 561, the one k-point (¼, ¼, ¼) and 0.01 eV of Gaussian smearing. A learned potential proposed each route, and r²SCAN and HSE06 each relaxed its ends and its elastic band, unless a member's note says otherwise. The other hybrids are single points on HSE06's path, and the other functionals on r²SCAN's. Each member has its own lowest route, so the partner atoms can differ, as well as what the series changes. A route has a start and an end. Each is this route's own local minimum, with the reactants or the products side by side, and their lowest form can lie well under it. A site alone was relaxed once from the clean stack's structure, with no search for lower forms. Against 10 measured activation energies of H₂'s reaction with dangling bonds and of the H's loss, with zero-point terms, HSE06 was 0.35 eV off on average (16% of their size). That missed our marks, but beat predicting no change between like cases. The others' mean misses were: HISS 0.36 eV (17%), r²SCAN 0.39 eV (18%). At the Si and Ge of a channel, its barriers counted from H₂ in the gas were on average 0.33 eV too low (21%), and its energies to free an H atom 0.48 eV too high (18%). Some of the measured barriers count from H₂ dissolved in the oxide, which could move that first error by 0.1 eV (6%) either way. Those are all in Si, SiGe, SiC or SiO₂, and no other material's, passivant's or step's energy was checked. On SiO₂ on strained Si₀.₇₅Ge₀.₂₅(001): The disorder of so small a cell leaves a built-in field of about 0.5 V/nm in the film, in HSE06, which shifts its levels with depth. The alloy's order has two planes of pure Si and two of half Ge in turn, which a trend with depth will follow. The three planes beside interface 2 have no Ge."}, {"for": ["50%: a vacancy of O, with Si₀.₅Ge₀.₅"], "about": "Plane-wave PAW DFT, with waves that fade out about a cutoff of 510 eV and end at 561, the one k-point (¼, ¼, ¼) and 0.01 eV of Gaussian smearing. A learned potential proposed each route, and r²SCAN and HSE06 each relaxed its ends and its elastic band, unless a member's note says otherwise. The other hybrids are single points on HSE06's path, and the other functionals on r²SCAN's. Each member has its own lowest route, so the partner atoms can differ, as well as what the series changes. A route has a start and an end. Each is this route's own local minimum, with the reactants or the products side by side, and their lowest form can lie well under it. A site alone was relaxed once from the clean stack's structure, with no search for lower forms. Against 10 measured activation energies of H₂'s reaction with dangling bonds and of the H's loss, with zero-point terms, HSE06 was 0.35 eV off on average (16% of their size). That missed our marks, but beat predicting no change between like cases. The others' mean misses were: HISS 0.36 eV (17%), r²SCAN 0.39 eV (18%). At the Si and Ge of a channel, its barriers counted from H₂ in the gas were on average 0.33 eV too low (21%), and its energies to free an H atom 0.48 eV too high (18%). Some of the measured barriers count from H₂ dissolved in the oxide, which could move that first error by 0.1 eV (6%) either way. Those are all in Si, SiGe, SiC or SiO₂, and no other material's, passivant's or step's energy was checked. On SiO₂ on strained Si₀.₅Ge₀.₅(001): The disorder of so small a cell leaves a built-in field of about 0.5 V/nm in the film, in HSE06, which shifts its levels with depth."}], "members": [{"member": "25%: a vacancy of O, with Si₀.₇₅Ge₀.₂₅", "note": "In HSE06 the program warned that an end may lie above its minimum, which would make the barrier from it too low. In r²SCAN another route's start, with the reactants placed otherwise, lies 0.24 eV under this one's, so the barrier from there is that much higher.", "HSE06": 1.3, "HISS": 1.35, "r²SCAN": 1.21, "r²SCAN+rVV10": 1.23, "RPBE": 1.28}, {"member": "50%: a vacancy of O, with Si₀.₅Ge₀.₅", "note": "In r²SCAN another route's start, with the reactants placed otherwise, lies 0.23 eV under this one's, so the barrier from there is that much higher.", "HSE06": 1.31, "HISS": 1.35, "r²SCAN": 1.22, "r²SCAN+rVV10": 1.24, "RPBE": 1.3}], "agreement": {"margin": 0.05, "all methods": {"on_each_member's_sign": {"agree": 2, "disagree": 0}, "on_each_pair's_order": {"agree": 0, "disagree": 0, "too_close_to_tell": 1}}, "HISS against HSE06": {"on_each_member's_sign": {"agree": 2, "disagree": 0}, "on_each_pair's_order": {"agree": 0, "disagree": 0, "too_close_to_tell": 1}, "mean_difference": 0.045, "mean_absolute_difference_as_percent_of_the_mean_size": 3.4, "mean_absolute_difference_in_changes_between_members_as_percent_of_their_mean_size": null}, "r²SCAN against HSE06": {"on_each_member's_sign": {"agree": 2, "disagree": 0}, "on_each_pair's_order": {"agree": 0, "disagree": 0, "too_close_to_tell": 1}, "mean_difference": -0.09, "mean_absolute_difference_as_percent_of_the_mean_size": 6.9, "mean_absolute_difference_in_changes_between_members_as_percent_of_their_mean_size": null}, "r²SCAN+rVV10 against HSE06": {"on_each_member's_sign": {"agree": 2, "disagree": 0}, "on_each_pair's_order": {"agree": 0, "disagree": 0, "too_close_to_tell": 1}, "mean_difference": -0.07, "mean_absolute_difference_as_percent_of_the_mean_size": 5.4, "mean_absolute_difference_in_changes_between_members_as_percent_of_their_mean_size": null}, "RPBE against HSE06": {"on_each_member's_sign": {"agree": 2, "disagree": 0}, "on_each_pair's_order": {"agree": 0, "disagree": 0, "too_close_to_tell": 1}, "mean_difference": -0.015, "mean_absolute_difference_as_percent_of_the_mean_size": 1.1, "mean_absolute_difference_in_changes_between_members_as_percent_of_their_mean_size": null}}}, {"quantity": "the reverse barrier, in eV", "methods_and_checks": [{"for": ["25%: a vacancy of O, with Si₀.₇₅Ge₀.₂₅"], "about": "Plane-wave PAW DFT, with waves that fade out about a cutoff of 510 eV and end at 561, the one k-point (¼, ¼, ¼) and 0.01 eV of Gaussian smearing. A learned potential proposed each route, and r²SCAN and HSE06 each relaxed its ends and its elastic band, unless a member's note says otherwise. The other hybrids are single points on HSE06's path, and the other functionals on r²SCAN's. Each member has its own lowest route, so the partner atoms can differ, as well as what the series changes. A route has a start and an end. Each is this route's own local minimum, with the reactants or the products side by side, and their lowest form can lie well under it. A site alone was relaxed once from the clean stack's structure, with no search for lower forms. Against 10 measured activation energies of H₂'s reaction with dangling bonds and of the H's loss, with zero-point terms, HSE06 was 0.35 eV off on average (16% of their size). That missed our marks, but beat predicting no change between like cases. The others' mean misses were: HISS 0.36 eV (17%), r²SCAN 0.39 eV (18%). At the Si and Ge of a channel, its barriers counted from H₂ in the gas were on average 0.33 eV too low (21%), and its energies to free an H atom 0.48 eV too high (18%). Some of the measured barriers count from H₂ dissolved in the oxide, which could move that first error by 0.1 eV (6%) either way. Those are all in Si, SiGe, SiC or SiO₂, and no other material's, passivant's or step's energy was checked. On SiO₂ on strained Si₀.₇₅Ge₀.₂₅(001): The disorder of so small a cell leaves a built-in field of about 0.5 V/nm in the film, in HSE06, which shifts its levels with depth. The alloy's order has two planes of pure Si and two of half Ge in turn, which a trend with depth will follow. The three planes beside interface 2 have no Ge."}, {"for": ["50%: a vacancy of O, with Si₀.₅Ge₀.₅"], "about": "Plane-wave PAW DFT, with waves that fade out about a cutoff of 510 eV and end at 561, the one k-point (¼, ¼, ¼) and 0.01 eV of Gaussian smearing. A learned potential proposed each route, and r²SCAN and HSE06 each relaxed its ends and its elastic band, unless a member's note says otherwise. The other hybrids are single points on HSE06's path, and the other functionals on r²SCAN's. Each member has its own lowest route, so the partner atoms can differ, as well as what the series changes. A route has a start and an end. Each is this route's own local minimum, with the reactants or the products side by side, and their lowest form can lie well under it. A site alone was relaxed once from the clean stack's structure, with no search for lower forms. Against 10 measured activation energies of H₂'s reaction with dangling bonds and of the H's loss, with zero-point terms, HSE06 was 0.35 eV off on average (16% of their size). That missed our marks, but beat predicting no change between like cases. The others' mean misses were: HISS 0.36 eV (17%), r²SCAN 0.39 eV (18%). At the Si and Ge of a channel, its barriers counted from H₂ in the gas were on average 0.33 eV too low (21%), and its energies to free an H atom 0.48 eV too high (18%). Some of the measured barriers count from H₂ dissolved in the oxide, which could move that first error by 0.1 eV (6%) either way. Those are all in Si, SiGe, SiC or SiO₂, and no other material's, passivant's or step's energy was checked. On SiO₂ on strained Si₀.₅Ge₀.₅(001): The disorder of so small a cell leaves a built-in field of about 0.5 V/nm in the film, in HSE06, which shifts its levels with depth."}], "members": [{"member": "25%: a vacancy of O, with Si₀.₇₅Ge₀.₂₅", "note": "In HSE06 the program warned that an end may lie above its minimum, which would make the barrier from it too low. In r²SCAN another route's start, with the reactants placed otherwise, lies 0.24 eV under this one's, so the barrier from there is that much higher.", "HSE06": 3.87, "HISS": 4.35, "r²SCAN": 3.76, "r²SCAN+rVV10": 3.72, "RPBE": 3.09}, {"member": "50%: a vacancy of O, with Si₀.₅Ge₀.₅", "note": "In r²SCAN another route's start, with the reactants placed otherwise, lies 0.23 eV under this one's, so the barrier from there is that much higher.", "HSE06": 3.86, "HISS": 4.36, "r²SCAN": 3.76, "r²SCAN+rVV10": 3.73, "RPBE": 3.04}], "agreement": {"margin": 0.05, "all methods": {"on_each_member's_sign": {"agree": 2, "disagree": 0}, "on_each_pair's_order": {"agree": 0, "disagree": 0, "too_close_to_tell": 1}}, "HISS against HSE06": {"on_each_member's_sign": {"agree": 2, "disagree": 0}, "on_each_pair's_order": {"agree": 0, "disagree": 0, "too_close_to_tell": 1}, "mean_difference": 0.49, "mean_absolute_difference_as_percent_of_the_mean_size": 12.7, "mean_absolute_difference_in_changes_between_members_as_percent_of_their_mean_size": null}, "r²SCAN against HSE06": {"on_each_member's_sign": {"agree": 2, "disagree": 0}, "on_each_pair's_order": {"agree": 0, "disagree": 0, "too_close_to_tell": 1}, "mean_difference": -0.105, "mean_absolute_difference_as_percent_of_the_mean_size": 2.7, "mean_absolute_difference_in_changes_between_members_as_percent_of_their_mean_size": null}, "r²SCAN+rVV10 against HSE06": {"on_each_member's_sign": {"agree": 2, "disagree": 0}, "on_each_pair's_order": {"agree": 0, "disagree": 0, "too_close_to_tell": 1}, "mean_difference": -0.14, "mean_absolute_difference_as_percent_of_the_mean_size": 3.6, "mean_absolute_difference_in_changes_between_members_as_percent_of_their_mean_size": null}, "RPBE against HSE06": {"on_each_member's_sign": {"agree": 2, "disagree": 0}, "on_each_pair's_order": {"agree": 0, "disagree": 0, "too_close_to_tell": 1}, "mean_difference": -0.8, "mean_absolute_difference_as_percent_of_the_mean_size": 20.7, "mean_absolute_difference_in_changes_between_members_as_percent_of_their_mean_size": null}}}, {"quantity": "the reaction energy, in eV", "methods_and_checks": [{"for": ["25%: a vacancy of O, with Si₀.₇₅Ge₀.₂₅"], "about": "Plane-wave PAW DFT, with waves that fade out about a cutoff of 510 eV and end at 561, the one k-point (¼, ¼, ¼) and 0.01 eV of Gaussian smearing. A learned potential proposed each route, and r²SCAN and HSE06 each relaxed its ends and its elastic band, unless a member's note says otherwise. The other hybrids are single points on HSE06's path, and the other functionals on r²SCAN's. Each member has its own lowest route, so the partner atoms can differ, as well as what the series changes. A route has a start and an end. Each is this route's own local minimum, with the reactants or the products side by side, and their lowest form can lie well under it. A site alone was relaxed once from the clean stack's structure, with no search for lower forms. Against 10 measured activation energies of H₂'s reaction with dangling bonds and of the H's loss, with zero-point terms, HSE06 was 0.35 eV off on average (16% of their size). That missed our marks, but beat predicting no change between like cases. The others' mean misses were: HISS 0.36 eV (17%), r²SCAN 0.39 eV (18%). At the Si and Ge of a channel, its barriers counted from H₂ in the gas were on average 0.33 eV too low (21%), and its energies to free an H atom 0.48 eV too high (18%). Some of the measured barriers count from H₂ dissolved in the oxide, which could move that first error by 0.1 eV (6%) either way. Those are all in Si, SiGe, SiC or SiO₂, and no other material's, passivant's or step's energy was checked. On SiO₂ on strained Si₀.₇₅Ge₀.₂₅(001): The disorder of so small a cell leaves a built-in field of about 0.5 V/nm in the film, in HSE06, which shifts its levels with depth. The alloy's order has two planes of pure Si and two of half Ge in turn, which a trend with depth will follow. The three planes beside interface 2 have no Ge."}, {"for": ["50%: a vacancy of O, with Si₀.₅Ge₀.₅"], "about": "Plane-wave PAW DFT, with waves that fade out about a cutoff of 510 eV and end at 561, the one k-point (¼, ¼, ¼) and 0.01 eV of Gaussian smearing. A learned potential proposed each route, and r²SCAN and HSE06 each relaxed its ends and its elastic band, unless a member's note says otherwise. The other hybrids are single points on HSE06's path, and the other functionals on r²SCAN's. Each member has its own lowest route, so the partner atoms can differ, as well as what the series changes. A route has a start and an end. Each is this route's own local minimum, with the reactants or the products side by side, and their lowest form can lie well under it. A site alone was relaxed once from the clean stack's structure, with no search for lower forms. Against 10 measured activation energies of H₂'s reaction with dangling bonds and of the H's loss, with zero-point terms, HSE06 was 0.35 eV off on average (16% of their size). That missed our marks, but beat predicting no change between like cases. The others' mean misses were: HISS 0.36 eV (17%), r²SCAN 0.39 eV (18%). At the Si and Ge of a channel, its barriers counted from H₂ in the gas were on average 0.33 eV too low (21%), and its energies to free an H atom 0.48 eV too high (18%). Some of the measured barriers count from H₂ dissolved in the oxide, which could move that first error by 0.1 eV (6%) either way. Those are all in Si, SiGe, SiC or SiO₂, and no other material's, passivant's or step's energy was checked. On SiO₂ on strained Si₀.₅Ge₀.₅(001): The disorder of so small a cell leaves a built-in field of about 0.5 V/nm in the film, in HSE06, which shifts its levels with depth."}], "members": [{"member": "25%: a vacancy of O, with Si₀.₇₅Ge₀.₂₅", "note": "In HSE06 the program warned that an end may lie above its minimum, which would make the barrier from it too low. In r²SCAN another route's start, with the reactants placed otherwise, lies 0.24 eV under this one's, so the barrier from there is that much higher.", "HSE06": -2.58, "HISS": -3.01, "r²SCAN": -2.55, "r²SCAN+rVV10": -2.49, "RPBE": -1.81}, {"member": "50%: a vacancy of O, with Si₀.₅Ge₀.₅", "note": "In r²SCAN another route's start, with the reactants placed otherwise, lies 0.23 eV under this one's, so the barrier from there is that much higher.", "HSE06": -2.55, "HISS": -3.01, "r²SCAN": -2.54, "r²SCAN+rVV10": -2.49, "RPBE": -1.73}], "agreement": {"margin": 0.05, "all methods": {"on_each_member's_sign": {"agree": 2, "disagree": 0}, "on_each_pair's_order": {"agree": 0, "disagree": 0, "too_close_to_tell": 1}}, "HISS against HSE06": {"on_each_member's_sign": {"agree": 2, "disagree": 0}, "on_each_pair's_order": {"agree": 0, "disagree": 0, "too_close_to_tell": 1}, "mean_difference": -0.445, "mean_absolute_difference_as_percent_of_the_mean_size": 17.3, "mean_absolute_difference_in_changes_between_members_as_percent_of_their_mean_size": null}, "r²SCAN against HSE06": {"on_each_member's_sign": {"agree": 2, "disagree": 0}, "on_each_pair's_order": {"agree": 0, "disagree": 0, "too_close_to_tell": 1}, "mean_difference": 0.02, "mean_absolute_difference_as_percent_of_the_mean_size": 0.8, "mean_absolute_difference_in_changes_between_members_as_percent_of_their_mean_size": null}, "r²SCAN+rVV10 against HSE06": {"on_each_member's_sign": {"agree": 2, "disagree": 0}, "on_each_pair's_order": {"agree": 0, "disagree": 0, "too_close_to_tell": 1}, "mean_difference": 0.075, "mean_absolute_difference_as_percent_of_the_mean_size": 2.9, "mean_absolute_difference_in_changes_between_members_as_percent_of_their_mean_size": null}, "RPBE against HSE06": {"on_each_member's_sign": {"agree": 2, "disagree": 0}, "on_each_pair's_order": {"agree": 0, "disagree": 0, "too_close_to_tell": 1}, "mean_difference": 0.795, "mean_absolute_difference_as_percent_of_the_mean_size": 31.0, "mean_absolute_difference_in_changes_between_members_as_percent_of_their_mean_size": null}}}, {"quantity": "the top's height over the separated reactants, with the site neutral, any molecule in the gas and any carrier at the band edge of the material that each member names, in eV", "methods_and_checks": [{"for": ["25%: a vacancy of O, with Si₀.₇₅Ge₀.₂₅"], "about": "Plane-wave PAW DFT, with waves that fade out about a cutoff of 510 eV and end at 561, the one k-point (¼, ¼, ¼) and 0.01 eV of Gaussian smearing. A learned potential proposed each route, and r²SCAN and HSE06 each relaxed its ends and its elastic band, unless a member's note says otherwise. The other hybrids are single points on HSE06's path, and the other functionals on r²SCAN's. Each member has its own lowest route, so the partner atoms can differ, as well as what the series changes. A route has a start and an end. Each is this route's own local minimum, with the reactants or the products side by side, and their lowest form can lie well under it. A site alone was relaxed once from the clean stack's structure, with no search for lower forms. Against 10 measured activation energies of H₂'s reaction with dangling bonds and of the H's loss, with zero-point terms, HSE06 was 0.35 eV off on average (16% of their size). That missed our marks, but beat predicting no change between like cases. The others' mean misses were: HISS 0.36 eV (17%), r²SCAN 0.39 eV (18%). At the Si and Ge of a channel, its barriers counted from H₂ in the gas were on average 0.33 eV too low (21%), and its energies to free an H atom 0.48 eV too high (18%). Some of the measured barriers count from H₂ dissolved in the oxide, which could move that first error by 0.1 eV (6%) either way. Those are all in Si, SiGe, SiC or SiO₂, and no other material's, passivant's or step's energy was checked. On SiO₂ on strained Si₀.₇₅Ge₀.₂₅(001): The disorder of so small a cell leaves a built-in field of about 0.5 V/nm in the film, in HSE06, which shifts its levels with depth. The alloy's order has two planes of pure Si and two of half Ge in turn, which a trend with depth will follow. The three planes beside interface 2 have no Ge."}, {"for": ["50%: a vacancy of O, with Si₀.₅Ge₀.₅"], "about": "Plane-wave PAW DFT, with waves that fade out about a cutoff of 510 eV and end at 561, the one k-point (¼, ¼, ¼) and 0.01 eV of Gaussian smearing. A learned potential proposed each route, and r²SCAN and HSE06 each relaxed its ends and its elastic band, unless a member's note says otherwise. The other hybrids are single points on HSE06's path, and the other functionals on r²SCAN's. Each member has its own lowest route, so the partner atoms can differ, as well as what the series changes. A route has a start and an end. Each is this route's own local minimum, with the reactants or the products side by side, and their lowest form can lie well under it. A site alone was relaxed once from the clean stack's structure, with no search for lower forms. Against 10 measured activation energies of H₂'s reaction with dangling bonds and of the H's loss, with zero-point terms, HSE06 was 0.35 eV off on average (16% of their size). That missed our marks, but beat predicting no change between like cases. The others' mean misses were: HISS 0.36 eV (17%), r²SCAN 0.39 eV (18%). At the Si and Ge of a channel, its barriers counted from H₂ in the gas were on average 0.33 eV too low (21%), and its energies to free an H atom 0.48 eV too high (18%). Some of the measured barriers count from H₂ dissolved in the oxide, which could move that first error by 0.1 eV (6%) either way. Those are all in Si, SiGe, SiC or SiO₂, and no other material's, passivant's or step's energy was checked. On SiO₂ on strained Si₀.₅Ge₀.₅(001): The disorder of so small a cell leaves a built-in field of about 0.5 V/nm in the film, in HSE06, which shifts its levels with depth."}], "members": [{"member": "25%: a vacancy of O, with Si₀.₇₅Ge₀.₂₅", "note": "In HSE06 the program warned that an end may lie above its minimum, which would make the barrier from it too low. In r²SCAN another route's start, with the reactants placed otherwise, lies 0.24 eV under this one's, so the barrier from there is that much higher.", "HSE06": 1.46, "HISS": 1.46, "r²SCAN": 1.16, "r²SCAN+rVV10": 1.03, "RPBE": 1.85}, {"member": "50%: a vacancy of O, with Si₀.₅Ge₀.₅", "note": "In r²SCAN another route's start, with the reactants placed otherwise, lies 0.23 eV under this one's, so the barrier from there is that much higher.", "HSE06": 1.48, "HISS": 1.45, "r²SCAN": 1.17, "r²SCAN+rVV10": 1.02, "RPBE": 1.88}], "agreement": {"margin": 0.05, "all methods": {"on_each_member's_sign": {"agree": 2, "disagree": 0}, "on_each_pair's_order": {"agree": 0, "disagree": 0, "too_close_to_tell": 1}}, "HISS against HSE06": {"on_each_member's_sign": {"agree": 2, "disagree": 0}, "on_each_pair's_order": {"agree": 0, "disagree": 0, "too_close_to_tell": 1}, "mean_difference": -0.015, "mean_absolute_difference_as_percent_of_the_mean_size": 1.0, "mean_absolute_difference_in_changes_between_members_as_percent_of_their_mean_size": null}, "r²SCAN against HSE06": {"on_each_member's_sign": {"agree": 2, "disagree": 0}, "on_each_pair's_order": {"agree": 0, "disagree": 0, "too_close_to_tell": 1}, "mean_difference": -0.305, "mean_absolute_difference_as_percent_of_the_mean_size": 20.7, "mean_absolute_difference_in_changes_between_members_as_percent_of_their_mean_size": null}, "r²SCAN+rVV10 against HSE06": {"on_each_member's_sign": {"agree": 2, "disagree": 0}, "on_each_pair's_order": {"agree": 0, "disagree": 0, "too_close_to_tell": 1}, "mean_difference": -0.445, "mean_absolute_difference_as_percent_of_the_mean_size": 30.3, "mean_absolute_difference_in_changes_between_members_as_percent_of_their_mean_size": null}, "RPBE against HSE06": {"on_each_member's_sign": {"agree": 2, "disagree": 0}, "on_each_pair's_order": {"agree": 0, "disagree": 0, "too_close_to_tell": 1}, "mean_difference": 0.395, "mean_absolute_difference_as_percent_of_the_mean_size": 26.9, "mean_absolute_difference_in_changes_between_members_as_percent_of_their_mean_size": null}}}]}